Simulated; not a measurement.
{"formula": "LaPt3Si", "space_group": "P4mm", "property": "orbital make-up of the electronic states", "method": {"name": "r²SCAN, with Löwdin's projections of the states", "program": "our DFT code", "known_error": "In our tests on 61 crystals, our DFT code and VASP agreed within 0.05 eV on a centre and 1 point on a share nine times in ten, but another choice of orbitals often changes a share by 10 to 60% of itself, and typically moves a centre by 0.1 eV, or by 0.3 for an early metal's d and 0.7 for a metal's p."}, "notes": ["Our DFT code projects the states on free atoms' orbitals, made orthogonal by Löwdin's method, and our own script averages over energy, so counts and shares are approximate.", "A shell's centre is the mean energy of the middle 80% of its filled states, over all its element's atoms, and its marks are the means around their 10% and 90% points. Its count includes its share of the bonds, so a formally empty shell has one too.", "Energies are from the Fermi level, and states are counted down to −12 eV, or −17 for La 5d and Si 3p. A shell may have gaps between its marks, so its centre is a mean and needn't be a level. Weight in a distant band can pull a mark far out, and the centre too.", "Densities of states are of both spins, and are converged to about 5%, except beside narrow peaks and in dips. Those at the Fermi level are averaged over about 0.1 eV, so beside a steep edge they take in its tail.", "The rest of the states lies in shells that aren't named, such as most elements' outer s, or in no orbital, as between the atoms. Most metals' empty p shells aren't projected on, so their neighbours' counts and shares take in part of that weight.", "The d shell of La is wide enough to take in part of the neighbours' states, so its weight in the filled states and at the Fermi level can be too high.", "The f shell of La is empty in the free atom, so its count is mixed in from other states, and its weight in the filled states and at the Fermi level depends much on the projection.", "These states are calculated without spin–orbit coupling, which would split Pt 5d."], "structure": {"cell": {"a": 4.137, "c": 5.475}, "sites": [["La", "1a", 0, 0, 0], ["Pt", "1b", 0.5, 0.5, 0.1403], ["Pt", "2c", 0.5, 0, 0.496], ["Si", "1b", 0.5, 0.5, 0.7174]], "relaxed_in": "r²SCAN", "starting_structure": "a calculated one from the Materials Project"}, "values": {"filled_shells": {"La 5d": {"electrons_per_atom": 2.1, "centre_eV": -3.48, "lower_mark_eV": -6.9, "upper_mark_eV": -0.5}, "La 4f": {"electrons_per_atom": 0.2, "centre_eV": -2.63, "lower_mark_eV": -5.2, "upper_mark_eV": -0.4}, "Pt 5d": {"electrons_per_atom": 9.0, "centre_eV": -3.8, "lower_mark_eV": -5.9, "upper_mark_eV": -2.1}, "Si 3p": {"electrons_per_atom": 2.7, "centre_eV": -4.65, "lower_mark_eV": -7.0, "upper_mark_eV": -1.1}}, "states_at_the_fermi_level_per_eV_per_atom": 0.62, "mean_states_per_eV_per_atom_in_ranges_from_the_fermi_level": {"−1.5 to 0 eV": 0.34, "−0.3 to 0 eV": 0.51, "0 to 0.3 eV": 0.55, "0 to 1.5 eV": 0.52}, "shares_at_the_fermi_level_percent": {"Pt 5d": 32, "La 5d": 25, "Si 3p": 15, "La 4f": 3, "the rest": 25}, "states_at_the_fermi_level_per_eV_per_atom_of_its_element": {"La 5d": 0.77, "La 4f": 0.1, "Pt 5d": 0.33, "Si 3p": 0.47}}, "ground_state": {"method": "r²SCAN", "program": "our DFT code", "energy_above_hull_meV_per_atom": 0, "magnetic_order": "none"}, "notes_on_the_results": {"notes": ["Within 1.5 eV of the Fermi level the density of states, per eV and atom and averaged over about 0.1 eV, is highest (0.64) at −0.05 eV. Within 1.5 eV of the Fermi level it is lowest (0.16) at −0.65 eV."]}, "run_times": {"this_property": ["Our DFT code, r²SCAN single point with density of states (5 atoms, 567 k-points, 3,072-point k-mesh for the density of states): 40 s on 4 vCPUs (AMD EPYC)."]}}